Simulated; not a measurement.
{"formula": "CeN", "space_group": "Fm-3m", "property": "relaxed structure and ground state", "method": {"name": "LAK", "program": "VASP 6.6.1", "in_general": "The crystal is relaxed with density functional theory in VASP, a plane-wave PAW code, using LAK, a meta-GGA functional, with spin. DFT starts from a learned potential's guess (PET-MAD or PET-OMat) where that lies near the starting structure, and from the starting structure too where the guess goes far. A few collinear magnetic orders are tried wherever a moment survives, and the relaxation keeps the starting symmetry unless such an order lowers it. All this is at 0 K, for perfectly ordered crystals, without zero-point energy, spin–orbit coupling, a Hubbard U or long-range dispersion forces. VASP gives the energies, forces and stresses, and our own optimiser moves the atoms and the cell, with the stress corrected for the finite cutoff."}, "notes": ["Ce's 4f electrons are in the valence. Functionals often place such levels poorly, and we haven't tested LAK on them."], "caution": "Some of these results are doubtful; see the notes after them.", "structure": {"cell": {"a": 5.184}, "sites": [["Ce", "4a", 0, 0, 0], ["N", "4b", 0.5, 0.5, 0.5]], "relaxed_in": "LAK", "starting_structure": "a measured one from the Crystallography Open Database", "before_relaxation": {"space_group": "Fm-3m", "cell": {"a": 5.011}, "sites": [["Ce", "4a", 0, 0, 0], ["N", "4b", 0.5, 0.5, 0.5]]}}, "values": {"volume_Å3_per_atom": 17.42, "density_g_per_cm3": 7.35, "formation_energy_eV_per_atom": -1.631, "band_gap_eV": 0.0, "magnetic_order": "ferromagnetic", "net_spin_moment_μB_per_formula_unit": 0.89, "largest_atomic_spin_moment_μB": 0.8}, "measured": ["Measured at an unlisted temperature: a = 5.011 Å (Wyckoff, Crystal Structures, volume 1, 1963; COD 9008612). The relaxed volume is 10.7% larger."], "notes_on_the_results": {"notes": ["Relaxed CeN: space group Fm-3m, 2 atoms in the primitive cell, 17.42 Å³ per atom, 7.35 g/cm³", "Neighbours: Ce has 6 N at 2.59 Å and 12 Ce at 3.67 Å [CeN₆ octahedron]. N has 6 Ce at 2.59 Å.", "Formation energy: −1.631 eV per atom, from fcc Ce (space group Fm-3m, antiferromagnetic in LAK) and N₂ molecules.", "Magnetism: undecided, since the lowest states are too close to rank with confidence. One has opposed spins and no net moment, and the results here are for another, which is ferromagnetic, with a net moment of 0.89 μB per formula unit (μ₀M = 0.297 T). The pairs that N bridges at over 140° are Ce–N–Ce at 5.18 Å (180°). The moments within atomic spheres, whose radii are about 0.4 of each atom's shortest bond and so grow with it, are Ce 0.80, N −0.08 μB.", "This is the lowest state found from seven collinear starts. On the structure relaxed from parallel spins, rougher runs with fewer k-points give the states these energies in meV per Ce, by the share of Ce–Ce pairs that are opposed: parallel, 0; 1/4 at 3.66 Å and half at 5.18 Å, +1.1; 1/3 at 3.66 Å and 1/3 at 5.18 Å, +3.2; 2/3 at 3.66 Å and none at 5.18 Å, +10.6. With the full k-points, and relaxed only where that promised a gain, the best other state lies 3.2 meV per Ce higher. The list leaves out the state without moments, which lies at +225.", "Band gap (LAK): none, so it is a metal. The density of states at the Fermi level, averaged over about 0.1 eV, is 0.82 per eV per atom. Its spin polarisation is 81%, in favour of the majority spin."]}, "run_times": {"this_calculation": ["VASP, LAK single point, 9 runs (light settings): from 20 s (2 atoms, 11×11×11 k-mesh) to 37 min (8 atoms, 432 k-points, spin-polarised) on 4 vCPUs, summing to 1.8 h.", "VASP, LAK single point (8 atoms, 1,024 k-points, spin-polarised): 2.2 h on 16 vCPUs (AMD EPYC).", "The learned potential PET-OMat, finite-difference Hessian to precondition DFT's relaxation, 4 runs: from 7 s to 9 s (both of those: 2 atoms) on 4 vCPUs (Intel Xeon), summing to 31 s.", "VASP, LAK relaxation, 5 runs (2 atoms, spin-polarised): from 5.5 min (12×12×12 k-mesh, 4 steps) to 10 min (16×16×16 k-mesh, 4 steps) on 4 vCPUs, summing to 37 min.", "VASP, LAK relaxation (4 atoms, 2,048 k-points, spin-polarised, 5 steps): 21 min on 16 vCPUs (Intel Xeon).", "VASP, LAK single point with band energies (2 atoms, 16×16×16 k-mesh, bands at 108 k-points, spin-polarised): 3.5 min on 4 vCPUs (AMD EPYC).", "Together these used 50 vCPU-hours."]}}